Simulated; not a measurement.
{"formula": "SrNiZn2Ga", "space_group": "Imm2", "property": "orbital make-up of the electronic states", "method": {"name": "r²SCAN, with Löwdin's projections of the states", "program": "our DFT code", "known_error": "In our tests on 61 crystals, our DFT code and VASP agreed within 0.05 eV on a centre and 1 point on a share nine times in ten, but another choice of orbitals often changes a share by 10 to 60% of itself, and typically moves a centre by 0.1 eV, or by 0.3 for an early metal's d and 0.7 for a metal's p."}, "notes": ["Our DFT code projects the states on free atoms' orbitals, made orthogonal by Löwdin's method, and our own script averages over energy, so counts and shares are approximate.", "A shell's centre is the mean energy of the middle 80% of its filled states, over all its element's atoms, and its marks are the means around their 10% and 90% points. Its count includes its share of the bonds, so a formally empty shell has one too.", "In our tests against measurement (in arXiv:1505.05245 and arXiv:2007.11150), r²SCAN put the d states of Zn and Cd 1.6 to 3.2 eV too high.", "Energies are from the Fermi level, and states are counted down to −12 eV, or −17 for Zn 3d, Ga 4s and Ga 4p. A shell may have gaps between its marks, so its centre is a mean and needn't be a level. Weight in a distant band can pull a mark far out, and the centre too.", "Densities of states are of both spins, and are converged to about 5%, except beside narrow peaks and in dips. Those at the Fermi level are averaged over about 0.1 eV, so beside a steep edge they take in its tail.", "The rest of the states lies in shells that aren't named, such as most elements' outer s, or in no orbital, as between the atoms. Most metals' empty p shells aren't projected on, so their neighbours' counts and shares take in part of that weight.", "The empty d shell of Sr is projected on for the shares, and not for the counts.", "The d shell of Sr is wide enough to take in part of the neighbours' states, so its weight at the Fermi level can be too high."], "structure": {"cell": {"a": 4.297, "b": 4.323, "c": 10.2}, "sites": [["Sr", "2a", 0, 0, 0], ["Ni", "2b", 0, 0.5, 0.2449], ["Zn", "2a", 0, 0, 0.3677], ["Zn", "2b", 0, 0.5, 0.7506], ["Ga", "2a", 0, 0, 0.6331]], "relaxed_in": "r²SCAN", "starting_structure": "a calculated one from the Alexandria database"}, "values": {"filled_shells": {"Ni 3d": {"electrons_per_atom": 9.0, "centre_eV": -1.46, "lower_mark_eV": -2.3, "upper_mark_eV": -0.6}, "Zn 3d": {"electrons_per_atom": 10.0, "centre_eV": -7.42, "lower_mark_eV": -7.9, "upper_mark_eV": -7.0}, "Ga 4s": {"electrons_per_atom": 1.6, "centre_eV": -6.46, "lower_mark_eV": -8.5, "upper_mark_eV": -2.3}, "Ga 4p": {"electrons_per_atom": 3.2, "centre_eV": -2.35, "lower_mark_eV": -5.6, "upper_mark_eV": -0.4}}, "states_at_the_fermi_level_per_eV_per_atom": 0.44, "mean_states_per_eV_per_atom_in_ranges_from_the_fermi_level": {"−1.5 to 0 eV": 0.89, "−0.3 to 0 eV": 0.5, "0 to 0.3 eV": 0.5, "0 to 1.5 eV": 0.43}, "shares_at_the_fermi_level_percent": {"Ni 3d": 29, "Ga 4p": 25, "Sr 4d": 19, "Ga 4s": 2, "Zn 3d": 1, "the rest": 24}, "states_at_the_fermi_level_per_eV_per_atom_of_its_element": {"Sr 4d": 0.42, "Ni 3d": 0.63, "Zn 3d": 0.01, "Ga 4s": 0.052, "Ga 4p": 0.55}}, "ground_state": {"method": "r²SCAN", "program": "our DFT code", "energy_above_hull_meV_per_atom": 104, "magnetic_order": "none"}, "notes_on_the_results": {"notes": ["Within 1.5 eV of the Fermi level the density of states, per eV and atom and averaged over about 0.1 eV, is highest (2.13) at the lower end of that range. Within 1.5 eV of the Fermi level it is lowest (0.30) at the upper end of that range."]}, "run_times": {"this_property": ["Our DFT code, r²SCAN single point with density of states, 2 runs (5 atoms, 9×9×9 k-mesh, 17×17×17 k-mesh for the density of states): 41 to 53 s each on 16 vCPUs (Intel Xeon).", "Of these, the runs added for the analysis of the shells (methods run: r²SCAN) used 14 vCPU-minutes.", "Of these, the runs added for the analysis of the Fermi level (methods run: r²SCAN) used 11 vCPU-minutes.", "A calculation may also rest on runs that weren't added for it."]}}